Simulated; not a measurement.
{"property": "how strain changes a point defect's energies", "host": "θ-phase CuAl2", "formula": "CuAl2", "defect": "Sn on a site of Al", "symbol": "Sn_Al", "method": "Plane-wave PAW DFT, in a supercell of 96 sites with 6×6×6 k-points, Methfessel–Paxton smearing of 0.2 eV and the defect's own symmetry, at 0 K and without vibrations, dispersion or spin–orbit coupling. It started on that site and was rattled and relaxed, and no other site was searched. PBEsol relaxed the atoms to 0.005 eV/Å without strain, and to 0.01 at each strain of the series. r²SCAN and RPBE each moved the atoms again, without strain. Each method has its own lattice and elastic constants, and its cutoff's middle is 390 eV in PBEsol, 450 eV in r²SCAN and 390 eV in RPBE. Each relaxed cell was searched for lower electronic states of that symmetry. A strained one starts from the unstrained structure and magnetic order, so another form may come lower under strain. Dipoles come from the stress less the perfect supercell's, averaged over the defect's own symmetry.", "known_error": "On about 4×4×4 k-points the main method (PBEsol, or RPBE in Fe, Co and Ni) missed 63 measured volumes of solutes and vacancies in elemental metals by just over 25% of their mean size on average, with every clear sign right, which narrowly fails a mark that was set beforehand. It was worst in iron and for both vacancies that were checked, whose contractions came out about twice the measured ones. No compound was checked. The series' departures from straight lines depend on the k-mesh, and are unsure.", "definitions": "Strain and stress are positive in tension. The conventional cell's a lies along x and its b in the plane of x and y, and tensors are listed as xx, yy, zz, yz, xz and xy. The elastic dipole is minus the formation energy's slope in the strain, with the atoms' chemical potentials fixed. The relaxation volume is that energy's slope in the pressure, where 1 Å³ is 6.24 meV/GPa. It's the crystal's change of volume at a fixed number of sites. An atom's listed neighbours are only its nearest, and may leave out bonds that are over about a tenth longer. Under biaxial strain the crystal is a film on the named plane with a free face, and under uniaxial stress a bar along the named direction with free sides, both by linear elasticity.", "notes": ["In this host the slopes under biaxial strain or uniaxial stress may depend on the k-mesh. In three of eight repeats on a finer k-mesh in non-cubic metals, a single defect's slope under biaxial strain or uniaxial stress moved by 12 to 17%, while its volume held."], "host_crystal": {"space_group": "I4/mcm", "a_b_c_Å": {"PBEsol": [5.999, 5.999, 4.818], "r²SCAN": [6.001, 6.001, 4.8], "RPBE": [6.107, 6.107, 4.913]}, "volume_per_atom_Å3": {"PBEsol": 14.45, "r²SCAN": 14.4, "RPBE": 15.27}, "bulk_modulus_GPa": {"PBEsol": 109, "r²SCAN": 114, "RPBE": 94}, "elastic_constants_in_PBEsol_GPa": {"C11": 186, "C12": 78, "C13": 65, "C33": 194, "C44": 33, "C66": 54}}, "structure_in_PBEsol": {"point_group_within_0.04_Å": "mm2", "in_words": "One Sn has 4 Cu at 2.65 Å and 1 Al at 2.75 Å, and lies on a site of Al, which in the perfect crystal has 5 neighbours at a mean 2.59 Å.", "nearest_atoms_Å": ["Sn 0.00 0.00 0.00", "Cu -0.90 2.17 1.22", "Cu -0.90 2.17 -1.22", "Cu 2.17 -0.90 -1.22", "Cu 2.17 -0.90 1.22", "Al -1.94 -1.94 0.00"]}, "Bader_charges_and_volumes_in_PBEsol": "Sn -0.31 e and 21.8 Å³; the perfect host's Al +0.90 e and 11.9 Å³; the perfect host's Cu -1.81 e and 19.5 Å³", "elastic_dipole_eV": {"PBEsol": [5.0, 5.0, 6.9, 0.0, 0.0, -0.4], "r²SCAN": [5.5, 5.5, 7.8, 0.0, 0.0, -0.4], "RPBE": [4.9, 4.9, 6.7, 0.0, 0.0, -0.4]}, "relaxation_volume_Å3": {"PBEsol": 8.3, "r²SCAN": 8.9, "RPBE": 9.4}, "slopes_of_the_formation_energy": {"meV_per_%_of_biaxial_strain": {"(0 0 1)": {"PBEsol": -54, "r²SCAN": -56, "RPBE": -56}}, "meV_per_%_of_strain_under_uniaxial_stress": {"[1 0 0]": {"PBEsol": -18, "r²SCAN": -18, "RPBE": -18}}}, "agreement_of_the_methods": "Each of the defect's volumes and slopes has 3 methods. Of the 3 that aren't close to zero, they agree on every sign, and their range is a median 5% of the largest size.", "series_in_PBEsol": {"hydrostatic_pressure": {"volume_change_%": [-1.5, 0.0, 1.5], "pressure_GPa": [1.69, 0.0, -1.58], "defect": {"change_in_formation_energy_meV": [86, 0, -82], "mean_distance_from_Sn_to_its_4_nearest_Cu_Å": [2.637, 2.649, 2.662]}}, "biaxial_strain_on_(0 0 1)": {"strain_%": [-2.0, -1.0, 0.0, 1.0, 2.0], "stress_GPa": [-4.53, -2.26, 0.0, 2.13, 4.16], "volume_change_per_unit_strain": 1.33, "defect": {"change_in_formation_energy_meV": [133, 60, 0, -49, -96], "mean_distance_from_Sn_to_its_4_nearest_Cu_Å": [2.614, 2.632, 2.649, 2.666, 2.686]}}, "uniaxial_stress_along_[1 0 0]": {"strain_%": [-1.0, 0.0, 1.0], "stress_GPa": [-1.43, 0.0, 1.45], "volume_change_per_unit_strain": 0.44, "defect": {"change_in_formation_energy_meV": [20, 0, -15], "mean_distance_from_Sn_to_its_4_nearest_Cu_Å": [2.644, 2.649, 2.655]}}}, "run_times": ["PBEsol relaxation, in the DFT code (96 atoms): 28 s on 32 vCPUs (Intel Xeon).", "PBEsol relaxation and search for lower states of the perfect supercell, in the DFT code (96 atoms): 37 s on 32 vCPUs (AMD EPYC).", "PBEsol relaxation and search for lower states, in the DFT code (96 atoms): 337 s on 32 vCPUs (Intel Xeon).", "PBEsol relaxations and searches for lower states under strain of the perfect supercell, in the DFT code, 3 runs (96 atoms): 70 to 139 s each on 32 vCPUs (AMD EPYC).", "PBEsol relaxations and searches for lower states under strain, in the DFT code, 3 runs (96 atoms): 422 to 1,048 s each on 32 vCPUs (AMD EPYC, Intel Xeon).", "r²SCAN relaxation and search for lower states of the perfect supercell, in the DFT code (96 atoms): 51 s on 32 vCPUs (AMD EPYC).", "r²SCAN relaxation and search for lower states, in the DFT code (96 atoms): 621 s on 32 vCPUs (Intel Xeon).", "RPBE relaxation and search for lower states of the perfect supercell, in the DFT code (96 atoms): 33 s on 32 vCPUs (AMD EPYC).", "RPBE relaxation and search for lower states, in the DFT code (96 atoms): 184 s on 32 vCPUs (AMD EPYC)."]}